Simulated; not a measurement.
{"formula": "SrCl2F8", "space_group": "I422", "property": "orbital make-up of the electronic states", "method": {"name": "r²SCAN, with Löwdin's projections of the states", "program": "our DFT code", "known_error": "In our tests on 61 crystals, our DFT code and VASP agreed within 0.05 eV on a centre and 1 point on a share nine times in ten, but another choice of orbitals often changes a share by 10 to 60% of itself, and typically moves a centre by 0.1 eV, or by 0.3 for an early metal's d and 0.7 for a metal's p."}, "notes": ["Our DFT code projects the states on free atoms' orbitals, made orthogonal by Löwdin's method, and our own script averages over energy, so counts and shares are approximate.", "A shell's centre is the mean energy of the middle 80% of its filled states, over all its element's atoms, and its marks are the means around their 10% and 90% points. Its count includes its share of the bonds, so a formally empty shell has one too.", "What a shell has below the lowest energy that is counted, as in the 2s bands of N, O and F, is left out, so its count can be short.", "Energies are from the valence-band top, and states are counted down to −12 eV. A shell may have gaps between its marks, so its centre is a mean and needn't be a level. Weight in a distant band can pull a mark far out, and the centre too.", "The shares of the highest filled and the lowest empty state are means over any states that are degenerate with them. Those within 0.3 eV can differ, since a flatter band nearby can outweigh that state.", "The rest of the states lies in shells that aren't named, such as most elements' outer s, or in no orbital, as between the atoms. Most metals' empty p shells aren't projected on, so their neighbours' counts and shares take in part of that weight.", "The empty d shell of Sr is projected on for the shares, and not for the counts.", "The d shell of Sr is wide enough to take in part of the neighbours' states, so its weight in the filled states can be too high.", "The remaining notes are on the crystal's structure and ground state.", "The gap of a halide in r²SCAN is typically 25 to 35% too narrow, by our tests."], "values": {"filled_shells": {"Cl 3p": {"electrons_per_atom": 3.4, "centre_eV": -4.37, "lower_mark_eV": -6.8, "upper_mark_eV": -0.1}, "F 2p": {"electrons_per_atom": 5.4, "centre_eV": -2.62, "lower_mark_eV": -5.6, "upper_mark_eV": -1.1}}, "shares_within_0.3_eV_of_the_valence_band_top_percent": {"Cl 3p": 50, "F 2p": 49, "the rest": 1}, "shares_within_0.3_eV_of_the_conduction_band_bottom_percent": {"Cl 3p": 52, "F 2p": 37, "Sr 4d": 3, "the rest": 7}, "shares_of_the_highest_filled_state_percent": {"F 2p": 51, "Cl 3p": 48, "the rest": 1}, "shares_of_the_lowest_empty_state_percent": {"Cl 3p": 51, "F 2p": 36, "Sr 4d": 2, "the rest": 12}}, "structure": {"cell": {"a": 5.768, "c": 10.531}, "sites": [["Sr", "2a", 0, 0, 0], ["Cl", "4d", 0, 0.5, 0.25], ["F", "16k", 0.1526, 0.3384, 0.8722]], "relaxed_in": "r²SCAN", "starting_structure": "a calculated one from the Alexandria database"}, "ground_state": {"method": "r²SCAN", "program": "our DFT code", "energy_above_hull_meV_per_atom": 33, "magnetic_order": "none"}, "run_times": {"this_property": ["Our DFT code, r²SCAN single point with density of states, 2 runs (11 atoms, 5×5×5 k-mesh, 11×11×11 k-mesh for the density of states): 7 to 11 s each on 16 vCPUs (AMD EPYC).", "Of these, the runs added for the analysis of the shells (methods run: r²SCAN) used 1.9 vCPU-minutes.", "Of these, the runs added for the analysis of the band edges (methods run: r²SCAN) used 2.9 vCPU-minutes.", "A calculation may also rest on runs that weren't added for it."]}}